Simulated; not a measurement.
{"formula": "BaBiO2(NO3)", "space_group": "Cm", "property": "electronic permittivity and Born charges", "method": {"name": "HSE06 perturbation theory, with the ions held, on the structure from r²SCAN", "program": "dft", "known_error": "In our tests of HSE06 on 19 crystals without moments, the electronic permittivity was typically 2% from the measured one, and at worst 35% too low."}, "notes": ["The indices and the reflectance, at normal incidence, hold well below the gap and above the vibrations, and the polarisability is by Clausius and Mossotti's relation. A single permittivity is a mean over directions, and the single index and the reflectance follow from the mean electronic permittivity. The principal indices are listed lowest first, and the birefringence is their spread.", "Tensors have x along a and y in the plane of a and b, and a Born tensor is that of the atom at its site's listed position, with a row for each direction of the field. An element's sites are numbered in the structure's order.", "The structure's stability wasn't tested in HSE06.", "The values leave out spin–orbit coupling."], "values": {"electronic_permittivity": 3.24, "refractive_index": 1.8, "principal_refractive_indices": [1.763, 1.773, 1.866], "birefringence": 0.103, "reflectance_below_the_gap": 0.082, "electronic_polarisability_Å3_per_formula_unit": 13.6, "electronic_permittivity_tensor": [[3.48, 0, -0.01], [0, 3.14, 0], [-0.01, 0, 3.11]], "born_charges_e": [{"site": "Ba", "mean": 2.79, "tensor": [[2.53, -0.03, 0.08], [0.06, 2.59, -0.05], [-0.08, 0.14, 3.26]]}, {"site": "Bi", "mean": 3.29, "tensor": [[4.92, 0.11, -0.04], [0.15, 2.17, 0], [0.03, 0.01, 2.79]]}, {"site": "N1", "mean": 2.2, "tensor": [[2.05, 0, -1.23], [0, 3.63, 0], [-1.16, 0, 0.93]]}, {"site": "N2", "mean": 2.26, "tensor": [[0.59, 0, 1.08], [0, 3.73, 0], [1.07, 0, 2.46]]}, {"site": "O1", "mean": -1.22, "tensor": [[-0.68, 0, -0.7], [0, -1.05, 0], [-0.54, 0, -1.93]]}, {"site": "O2", "mean": -1.19, "tensor": [[-1.64, 0, 0.61], [0, -1.04, 0], [0.63, 0, -0.91]]}, {"site": "O3", "mean": -1.26, "tensor": [[-1.02, 0.52, 0.24], [0.66, -2.1, -0.4], [0.25, -0.28, -0.65]]}, {"site": "O4", "mean": -2.28, "tensor": [[-2.98, 1.01, 0.05], [0.23, -1.54, 0.01], [0.01, 0.05, -2.3]]}, {"site": "O5", "mean": -2.3, "tensor": [[-2.98, 1.0, -0.03], [0.22, -1.57, 0.02], [0, -0.01, -2.34]]}, {"site": "O6", "mean": -1.28, "tensor": [[-0.62, -0.25, -0.18], [-0.42, -2.18, -0.69], [-0.21, -0.56, -1.03]]}]}, "structure": {"cell": {"a": 5.741, "b": 15.434, "c": 6.007, "beta": 90.62}, "sites": [["Ba", "4b", 0, 0.1521, 0], ["Bi", "4b", -0.0065, 0.3138, 0.4985], ["N", "2a", 0.4594, 0, 0.0297], ["N", "2a", 0.9763, 0, 0.5332], ["O", "2a", 0.0717, 0, 0.7238], ["O", "2a", 0.2788, 0, 0.1454], ["O", "4b", 0.0472, 0.4293, 0.972], ["O", "4b", 0.2421, 0.2496, 0.7216], ["O", "4b", 0.2443, 0.2515, 0.2758], ["O", "4b", 0.4291, 0.4295, 0.4418]], "relaxed_in": "r²SCAN", "starting_structure": "a calculated one from the Alexandria database"}, "ground_state": {"method": "r²SCAN", "program": "dft", "energy_above_hull_meV_per_atom": 0, "magnetic_order": "none"}, "notes_on_the_results": {"notes": ["The remaining notes are on the crystal's structure and ground state.", "Without spin–orbit coupling, a wide gap in r²SCAN of an oxide of Bi is typically within about 10% of the measured edge of absorption."]}, "run_times": {"this_property": ["HSE06 single point (16 atoms, 3×3×3 k-mesh): 18 s on 16 vCPUs (AMD EPYC).", "HSE06 DFPT permittivity and Born charges with their ground state (16 atoms, 3×3×3 k-mesh, further k-points of its own for the field's response): 1.8 min on 16 vCPUs (AMD EPYC).", "Together these used 34 vCPU-minutes."]}}